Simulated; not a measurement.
{"property": "core-level binding energies and their shifts (XPS)", "surface": "bare Ru(0001)", "species": "SiMeCl3 (trichloro(methyl)silane), after a reaction on the surface. It is split into CH3Cl2Si (bonded to the surface's Ru) and Cl (bonded to the surface's Ru). Within the adsorbate 1 Si–Cl bond opened.", "structure_from": "r²SCAN+rVV10 in our DFT code relaxed it, after a search with a learned potential. That search was for the whole adsorbate and met this product on the way, so other products may lie lower, and the barrier to it wasn't calculated. In that functional it lies at -3.14 eV from the clean slab and the free adsorbate.", "series": ["Core levels of the products of the adsorption of the methylchlorosilanes on bare Ru(0001), changing the number of Cl", "Core levels of the products of the adsorption of SiMeCl3 on the close-packed faces of bare metals, changing the metal", "Core levels of the products of the adsorption of SiMeCl3 on the metals, nitrides and oxides that meet in selective deposition, changing the surface", "Core levels of the products of the adsorption of SiMeCl3 on Ru(0001), changing how the surface is ended"], "slab": "The slab was cut from the bulk crystal, with 4 atomic layers. The lowest 2 are held at the bulk's places. Here its cell has 64 Ru, Si, C, 3 H and 3 Cl in all, on 1.01 nm², which makes 0.99 of the added species per nm².", "definition": "A binding energy is the energy that takes one electron out of that atom's core shell, with the other electrons relaxed and the nuclei held, as in the main line of an X-ray photoelectron spectrum (XPS). It counts from the Fermi level. For a shift from a gas, the clean face's work function is added. A shift is this line less the other, so that a positive one is a higher binding energy. Its initial-state part is the change in the depth of the shell's Kohn–Sham level without a hole, and its final-state part is the rest, which is negative where the hole is better screened. Satellites, multiplets and vibrations are left out.", "method": "Plane-wave PAW DFT in VASP 6.6.1, in r²SCAN, RPBE and PBEsol, all on that one structure, with a cutoff of 450 eV, real-space projectors, Gaussian smearing of 0.15 eV, a shifted 3×3 mesh, and the Coulomb kernel cut off across the vacuum. The PAW files are Ru, Si_GW, C, H and Cl_GW. Each energy is the difference of two self-consistent total energies, with and without the hole (ΔSCF). The hole is spherical and has no spin, and the rest of the core is frozen. The runs have no spin. The electron goes to the Fermi level. Our own classical correction, for a charge and its mirror image with the calculated dipole, takes out the repulsion of the hole's periodic images. Charges are Bader's, from critic2, and count the hole's own. They're only a rough guide to a shift, since a hole makes its atom's basin swell, and the border between two atoms of one element moves easily. So a species' gain of Bader electrons overstates what the hole draws from the slab, most of all where its atom is bonded to the surface. A bond here is a distance within about 0.4 Å of the sum of two covalent radii. For H that is 0.3 Å, so a line's fragment may be named without an H that bridges to the surface.", "scale": "The calculation gives only differences, so each functional is made to match one measured line of each element, which no shift depends on: Si 2p3/2 at 107.1 eV in SiH4 gas (our estimate from the 107.3 eV that Ozaki et al., 2016 give for Si 2p, which we take for the doublet's centre); Cl 2p3/2 at 207.39 eV in HCl gas (as given by Beach, 1985); C 1s at 290.84 eV in CH4 gas (as given by Wang and Chong, 2025); Ru 3d5/2 at 280 eV from the Fermi level in ruthenium (as given by the X-Ray Data Booklet).", "known_errors": "Our lab check was on faces of metals, clean and with atoms or small molecules. r²SCAN missed 19 measured shifts of the substrate's own top atoms by 0.07 eV on average, or 20% of their mean size (RPBE by 0.06 eV and PBEsol by 0.06 eV), and by 0.1 at most, and had the right sign in 15 of the 15 of 0.2 eV or more. It missed 34 binding energies by 0.20 eV on average, or 0.05% (RPBE by 0.26 eV and PBEsol by 0.27 eV), and by 0.7 at most. In a change of those from one species or surface to another it missed by 0.29 eV, or 23% of the changes' mean size. That met our own marks. It had no case like this one, with such a species on this sort of substrate, so these values' errors may be larger. On the molecules by which we chose the PAW files, r²SCAN's shifts differed on average from those of all-electron PySCF, whose whole core relaxes, by 0.18 eV for Si (7%; 6 molecules; 0.11 eV in the final-state part alone), 0.09 eV for Cl (3%; 7 molecules; 0.03 eV in the final-state part alone), 0.05 eV for C (1%; 10 molecules; 0.03 eV in the final-state part alone) and 0.34 eV for Ru (5%; 3 molecules; 0.07 eV in the final-state part alone). In tests on Al, Cu or Ru, a line moved by 0.02 eV on average and 0.07 at most with the holes twice as far apart, at the same coverage (6 holes, in PBEsol); by 0.01 eV on average and 0.02 at most with a finer k-mesh (6 holes, in PBEsol); by 0.04 eV on average and 0.14 at most with a cutoff of 600 eV and exact projectors (6 holes, in r²SCAN). At the top of a tall species the holes' distance moved one by 0.11 eV. No thicker slab of a metal was tested. No shift of a surface species from a free molecule was checked against measurements, and such a one also has the error of the face's vacuum level. The lines are for this coverage, and include the field of the species in the other cells. In three PBEsol tests outside metals, a quarter of the coverage moved a line by 0.14 to 0.37 eV, or 14 to 27% of the species' change to the vacuum level. A line also depends on its structure: bonds 0.02 Å shorter moved one molecule's Hf 4f by 0.22 eV.", "substrate": {"about": "Its own lines are of a hole in a supercell of 96 atoms of the bulk crystal, at the slab's calculated lattice. The scales' crystals have lattices of their own, so even a pure metal's line can differ a little from the one that sets its scale.", "binding_energy_eV": {"Ru 3d5/2": {"r²SCAN": 279.99, "RPBE": 280.0, "PBEsol": 279.99}}, "clean_face's_work_function_eV": {"r²SCAN": 5.05, "RPBE": 4.87, "PBEsol": 5.17}, "work_function_with_the_species_in_r²SCAN_eV": 4.53}, "lines": [{"line": "Si 2p3/2", "atom": "Si1", "which_is": "Si in CH3Cl2Si, bonded to C and 2 Cl, and to Ru of the surface", "atoms_like_it_with_itself": 1, "bond_lengths_ang": {"C": [1.86], "Cl": [2.2, 2.2], "surface Ru": [2.3]}, "height_over_the_clean_face's_outermost_heavy_atom_ang": 2.2, "binding_energy_eV": {"r²SCAN": 100.84, "RPBE": 100.82, "PBEsol": 100.84}, "shifts": [{"from": "free SiMeCl3's Si bonded to C and 3 Cl", "eV": {"r²SCAN": -3.26, "RPBE": -3.24, "PBEsol": -2.99}, "initial-state_part_in_r²SCAN_eV": -0.44, "final-state_part_in_r²SCAN_eV": -2.82}], "in_r²SCAN": {"bader_charge_without_and_with_the_hole_e": [1.97, 1.11], "species'_gain_of_bader_electrons_with_the_hole": 1.13, "correction_for_the_hole's_images_already_included_eV": -0.01}}, {"line": "Cl 2p3/2", "atom": "Cl2", "which_is": "Cl, bonded to 3 Ru of the surface", "atoms_like_it_with_itself": 1, "bond_lengths_ang": {"surface Ru": [2.45, 2.5, 2.51]}, "height_over_the_clean_face's_outermost_heavy_atom_ang": 1.9, "binding_energy_eV": {"r²SCAN": 198.86, "RPBE": 198.93, "PBEsol": 198.98}, "shifts": [{"from": "free SiMeCl3's Cl bonded to Si", "eV": {"r²SCAN": -2.37, "RPBE": -2.39, "PBEsol": -2.11}, "initial-state_part_in_r²SCAN_eV": 1.04, "final-state_part_in_r²SCAN_eV": -3.41}], "in_r²SCAN": {"bader_charge_without_and_with_the_hole_e": [-0.49, -0.04], "species'_gain_of_bader_electrons_with_the_hole": 0.61, "correction_for_the_hole's_images_already_included_eV": -0.01}}, {"line": "C 1s", "atom": "C3", "which_is": "C in CH3Cl2Si, bonded to 3 H and Si", "atoms_like_it_with_itself": 1, "bond_lengths_ang": {"H": [1.09, 1.09, 1.09], "Si": [1.86]}, "height_over_the_clean_face's_outermost_heavy_atom_ang": 3.8, "binding_energy_eV": {"r²SCAN": 283.98, "RPBE": 284.04, "PBEsol": 283.99}, "shifts": [{"from": "free SiMeCl3's C bonded to 3 H and Si", "eV": {"r²SCAN": -1.87, "RPBE": -1.93, "PBEsol": -1.77}, "initial-state_part_in_r²SCAN_eV": 0.19, "final-state_part_in_r²SCAN_eV": -2.06}], "in_r²SCAN": {"bader_charge_without_and_with_the_hole_e": [-0.73, -1.4], "species'_gain_of_bader_electrons_with_the_hole": 0.72, "correction_for_the_hole's_images_already_included_eV": -0.14}}, {"line": "Cl 2p3/2", "atom": "Cl4", "which_is": "Cl in CH3Cl2Si, bonded to Si, and to Ru of the surface", "atoms_like_it_with_itself": 2, "bond_lengths_ang": {"Si": [2.2], "surface Ru": [2.52]}, "height_over_the_clean_face's_outermost_heavy_atom_ang": 2.5, "binding_energy_eV": {"r²SCAN": 199.13, "RPBE": 199.13, "PBEsol": 199.11}, "shifts": [{"from": "free SiMeCl3's Cl bonded to Si", "eV": {"r²SCAN": -2.11, "RPBE": -2.18, "PBEsol": -1.97}, "initial-state_part_in_r²SCAN_eV": 0.81, "final-state_part_in_r²SCAN_eV": -2.92}], "in_r²SCAN": {"bader_charge_without_and_with_the_hole_e": [-0.68, -0.09], "species'_gain_of_bader_electrons_with_the_hole": 0.65, "range_of_the_like_atoms'_initial-state_shifts_from_this_one_eV": [0.0, 0.06], "correction_for_the_hole's_images_already_included_eV": -0.02}}, {"line": "Ru 3d5/2", "atom": "Ru5", "which_is": "surface Ru bonded to 9 Ru, and to Si of the species", "atoms_like_it_with_itself": 1, "bond_lengths_ang": {"Ru": "2.59 to 2.74", "species Si": [2.3]}, "height_over_the_clean_face's_outermost_heavy_atom_ang": 0.0, "binding_energy_eV": {"r²SCAN": 279.58, "RPBE": 279.59, "PBEsol": 279.58}, "shifts": [{"from": "the substrate's own line", "eV": {"r²SCAN": -0.41, "RPBE": -0.4, "PBEsol": -0.41}, "initial-state_part_in_r²SCAN_eV": -0.47, "final-state_part_in_r²SCAN_eV": 0.06}], "in_r²SCAN": {"bader_charge_without_and_with_the_hole_e": [-0.34, -0.62], "correction_for_the_hole's_images_already_included_eV": 0.0}}, {"line": "Ru 3d5/2", "atom": "Ru6", "which_is": "surface Ru bonded to 9 Ru, and to Cl of the species", "atoms_like_it_with_itself": 5, "bond_lengths_ang": {"Ru": "2.58 to 2.74", "species Cl": [2.45]}, "height_over_the_clean_face's_outermost_heavy_atom_ang": 0.0, "binding_energy_eV": {"r²SCAN": 279.74, "RPBE": 279.76, "PBEsol": 279.78}, "shifts": [{"from": "the substrate's own line", "eV": {"r²SCAN": -0.25, "RPBE": -0.24, "PBEsol": -0.22}, "initial-state_part_in_r²SCAN_eV": -0.2, "final-state_part_in_r²SCAN_eV": -0.05}], "in_r²SCAN": {"bader_charge_without_and_with_the_hole_e": [0.08, -0.21], "correction_for_the_hole's_images_already_included_eV": 0.0}}], "agreement_of_the_functionals": {"shifts_whose_sign_they_agree_on": 6, "shifts_whose_sign_they_disagree_on": 0, "their_mean_span": "0.16 eV, or 9% of the shifts' mean size"}, "clean_face's_top_atoms'_binding_energies_in_r²SCAN_eV": ["Ru bonded to 9 Ru, 0.0 Å deep: 279.65", "Ru bonded to 12 Ru, 2.0 Å deep: 280.16"], "structure": {"about": "In Å, with z along the outward normal. The atoms with lines are numbered, and the rest of the species and the slab's nearest atoms follow.", "cell_ang": [[10.788, 0.0, 0.0], [-5.394, 9.343, 0.0], [0.0, 0.0, 21.0]], "atoms": ["Si1 0.00 0.00 0.00", "Cl2 -0.65 -3.64 -0.25", "C3 -0.84 -0.42 1.61", "Cl4 2.06 -0.71 0.35", "Ru5 -0.65 -0.43 -2.17", "Ru6 -0.65 -5.14 -2.19", "H -0.98 -1.50 1.67", "H -1.82 0.06 1.63", "H -0.25 -0.08 2.46", "Cl 0.48 2.12 0.34", "Ru -1.99 -2.80 -2.18", "Ru 0.70 -2.83 -2.20", "Ru 2.09 -0.48 -2.16", "Ru 0.71 1.92 -2.16", "Ru -0.64 -6.70 -4.24", "Ru -1.99 -4.36 -4.24", "Ru 0.72 -4.37 -4.25", "Ru 0.71 0.32 -4.24", "Ru -2.00 0.31 -4.27", "Ru -0.64 -2.02 -4.27", "Ru -1.96 -7.46 -2.20", "Ru -2.02 1.88 -2.21", "Ru -3.35 -5.12 -2.21", "Ru -3.34 -0.45 -2.20", "Ru 0.71 -7.49 -2.20", "Ru 2.09 -5.15 -2.20", "Ru 4.74 -5.12 -2.21", "Ru 3.43 -2.82 -2.21"]}, "run_times": ["the ground state of a slab in VASP, in PBEsol and then RPBE and then r²SCAN (72 atoms): 1,227 s on 16 vCPUs (Intel Xeon).", "a core hole of a slab in VASP, in PBEsol and then RPBE and then r²SCAN, 6 runs (72 atoms): 1,421 to 2,335 s each on 16 vCPUs (AMD EPYC, Intel Xeon)."]}